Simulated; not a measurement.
{"formula": "CeIn2", "space_group": "Imma", "property": "orbital make-up of the electronic states", "method": {"name": "r²SCAN, with Löwdin's projections of the states", "program": "our DFT code", "known_error": "In our tests on 61 crystals, our DFT code and VASP agreed within 0.05 eV on a centre and 1 point on a share nine times in ten, but another choice of orbitals often changes a share by 10 to 60% of itself, and typically moves a centre by 0.1 eV, or by 0.3 for an early metal's d and 0.7 for a metal's p."}, "notes": ["Our DFT code projects the states on free atoms' orbitals, made orthogonal by Löwdin's method, and our own script averages over energy, so counts and shares are approximate.", "A shell's centre is the mean energy of the middle 80% of its filled states, over all its element's atoms, and its marks are the means around their 10% and 90% points. Its count includes its share of the bonds, so a formally empty shell has one too.", "Energies are from the Fermi level, and states are counted down to −12 eV, or −17 for Ce 5d, In 5s and In 5p. A shell may have gaps between its marks, so its centre is a mean and needn't be a level. Weight in a distant band can pull a mark far out, and the centre too.", "Densities of states are of both spins, and are converged to about 5%, except beside narrow peaks and in dips. Those at the Fermi level are averaged over about 0.1 eV, so beside a steep edge they take in its tail.", "The rest of the states lies in shells that aren't named, such as most elements' outer s, or in no orbital, as between the atoms. Most metals' empty p shells aren't projected on, so their neighbours' counts and shares take in part of that weight.", "The d shell of Ce is wide enough to take in part of the neighbours' states, so its weight in the filled states and at the Fermi level can be too high.", "These states are calculated without spin–orbit coupling, which would split Ce 4f and In 5p.", "The remaining notes are on the crystal's structure and ground state.", "r²SCAN leaves the 4f electron of trivalent Ce at the Fermi level, which can make an insulator a metal. A partly filled 4f shell has several states in r²SCAN, and a calculation can end in one that is up to 0.1 eV per atom above the lowest.", "r²SCAN can give a metal moments that are too large, or that the real one lacks, and can choose the wrong order."], "caution": "The crystal's structure or ground state is in some doubt; see the notes after the results.", "values": {"filled_shells": {"Ce 5d": {"electrons_per_atom": 2.1, "centre_eV": -1.73, "lower_mark_eV": -5.8, "upper_mark_eV": -0.2}, "Ce 4f": {"electrons_per_atom": 1.1, "centre_eV": -0.47, "lower_mark_eV": -1.0, "upper_mark_eV": -0.3}, "In 5s": {"electrons_per_atom": 1.0, "centre_eV": -5.82, "lower_mark_eV": -8.0, "upper_mark_eV": -2.5}, "In 5p": {"electrons_per_atom": 2.1, "centre_eV": -2.49, "lower_mark_eV": -6.4, "upper_mark_eV": -0.7}}, "states_at_the_fermi_level_per_eV_per_atom": 0.48, "mean_states_per_eV_per_atom_in_ranges_from_the_fermi_level": {"−1.5 to 0 eV": 0.87, "−0.3 to 0 eV": 0.67, "0 to 0.3 eV": 0.59, "0 to 1.5 eV": 2.13}, "shares_at_the_fermi_level_percent": {"Ce 5d": 47, "In 5p": 26, "Ce 4f": 19, "In 5s": 5, "the rest": 4}, "states_at_the_fermi_level_per_eV_per_atom_of_its_element": {"Ce 5d": 0.68, "Ce 4f": 0.27, "In 5s": 0.033, "In 5p": 0.19}}, "structure": {"cell": {"a": 4.76, "b": 7.655, "c": 9.144}, "sites": [["Ce", "4e", 0, 0.25, 0.0596], ["In", "8h", 0, 0.0514, 0.6591]], "relaxed_in": "r²SCAN", "starting_structure": "a calculated one from the Open Quantum Materials Database"}, "ground_state": {"method": "r²SCAN", "program": "our DFT code", "energy_above_hull_meV_per_atom": 0, "magnetic_order": "ferromagnetic", "kind_of_order_is_decided_in_this_method": false}, "notes_on_the_results": {"notes": ["Within 1.5 eV of the Fermi level the density of states, per eV and atom and averaged over about 0.1 eV, is highest (5.54) at the upper end of that range. Within 1.5 eV of the Fermi level it is lowest (0.48) at the Fermi level.", "The remaining notes are on the crystal's structure and ground state.", "Learned potentials relaxed some other structures of this formula and put them higher, and DFT didn't calculate them, so one may still be lower.", "The magnetic order is undecided, since the lowest states are too close to rank with confidence."]}, "run_times": {"this_property": ["Our DFT code, r²SCAN single point with density of states (6 atoms, 9×9×9 k-mesh, 16×16×16 k-mesh for the density of states, spin-polarised): 90 s on 16 vCPUs (AMD EPYC)."]}}